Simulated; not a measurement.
{"material": "amorphous ZrO₂", "defect": "interstitial Ti", "method": "These results are calculated by density functional theory, in the hybrid HSE06 unless a key names another functional. The film is modelled by 6 periodic cells, with no surface, which were chosen from 12 for a low energy and a wide gap. First the learned potential PET-MAD-S 1.6 quenched them from the melt at about 70 K/ps, with springs to keep hot anions from pairing. r²SCAN then aged each by keeping whichever of over 100 local disturbances lowered it, and r²SCAN+rVV10 relaxed it to zero stress. Plain r²SCAN then relaxed its atoms once more. Each site is a random hollow of a cell. The film only relaxes about the defect, and isn't melted or annealed with it, so an impurity that was there during growth may be bonded otherwise. The search can move the defect by a bond or more, and to another place at each charge. Our plane-wave PAW DFT code relaxed each charge at fixed volume and spin, first in r²SCAN (500 eV) from distorted starts and from the neighbouring charges' structures, and then in HSE06 (450 eV) from the best of those, at Γ. Spin–orbit coupling and zero-point motion are left out. Charged cells have Kumagai and Oba's correction, and vertical levels that of Gake et al., both in our own code, with the film's dielectric constants from perturbation theory in r²SCAN, at Γ in one to three of its cells.", "known_error": "In our tests, mostly on vacancies, H and main-group guests in oxides and nitrides, a site's thermodynamic level in HSE06 moved by 0.05 eV in VASP at the same structures (root mean square), by 0.2 in a cell four times as large, and by 0.2 with 60% more starts, which moved a mean of six sites by 0.1. Most hardly moved, and a few by 1 eV or more. Those starts moved HSE06's vertical levels by 0.4 eV, and formation energies in both HSE06 and r²SCAN by 0.2, apart from two sites in Si₃N₄. Where we compared them, HSE06's gaps of such cells lay from about 1.5 eV under measured ones (SiO₂ and AlN) to about 1 over (Nb₂O₅), so whether a level near an edge is in a real film's gap isn't settled.", "check_against_measurements": "In HSE06, eleven vertical levels in amorphous oxides were 0.9 eV from measured absorption, photoemission and detrapping energies (root mean square), which misses our bar of 0.6, though an absorption also has the attraction that these leave out. The error in a change was 1.2 eV, against 2.1 for predicting none. HSE06's thermodynamic levels in two silicate glasses failed against redox potentials in melts: under 80% of pairs were in order, and changes were worse than predicting none. A melt compensates each charge and these cells don't, and the errors follow the defect's charge, by about 1 eV for each unit.", "definitions": "A level is the Fermi level at which two relaxed charges are equal in energy, whatever barrier lies between them. A vertical level keeps the atoms of its first charge, and has no attraction between electron and hole. Each method's edges are its own highest filled and lowest empty levels of the same cell with nothing added. They can be tail states, and they and the film's own traps can lie on the miscoordinated atoms that a fast quench leaves. U is the level at which a charge gains an electron less that at which it loses one. It is given only at sites where every carrier is on or beside the defect, and the spin on the Ti changes in both steps with no bond between anions made or broken, so its mean needn't be the difference of the mean levels. A carrier counts as spread if under about half of it lies in a sphere of 15 atoms' volume. So small a cell can't hold a shallow, hydrogen-like state. A state with no unpaired electron is spin-restricted. Each method has its own state of each charge, which is the lowest that it found, except that one with a spread carrier has to be 0.7 eV lower to count, and one with a carrier trapped elsewhere 0.5 eV. Charges that weren't tried can be lower, as the film itself can trap further carriers. A bond is any contact within 0.45 Å of the covalent radii's sum that no third atom bridges at over 80°. Formation energies have the Fermi level at the method's own valence edge, and exchange atoms with ω-Ti. They leave out what the glass itself gained, where undoing the defect shows a gain. If the Ti held all the change, its formal valence would be the charge. An atom's spin or share is that in its Voronoi cell.", "charges_tried": ["+4", "+3", "+2", "+1", "0"], "site": "4 of 6", "place_angstrom": [3.47, 7.55, 10.47], "the_host_cells_atoms_by_number_of_bonds_in_r2scan": {"O": {"2": 1, "3": 39, "4": 31, "5": 1}, "Zr": {"5": 1, "6": 10, "7": 18, "8": 6, "9": 1}}, "structure_before_relaxing_made_from_the_r2scan_host": {"lattice_angstrom": [[11.041, -0.107, 0.122], [-0.105, 10.782, 0.028], [0.122, 0.026, 10.953]], "positions_angstrom": {"O1": [5.51, 8.08, 8.32], "O2": [8.86, 9.59, 6.84], "O3": [7.61, 2.28, 3.08], "O4": [1.16, 2.98, 8.62], "O5": [11.15, 0.5, 3.02], "O6": [10.38, 8.75, 3.16], "O7": [1.52, 3.02, 2.98], "O8": [6.47, 6.99, 5.69], "O9": [3.62, 4.67, 4.07], "O10": [1.68, 5.75, 6.64], "O11": [10.13, 2.62, 3.97], "O12": [0.01, 10.02, 5.31], "O13": [8.97, 2.96, 6.81], "O14": [3.44, 6.19, 1.74], "O15": [5.95, 10.81, 1.0], "O16": [10.96, 1.45, 0.61], "O17": [1.36, 7.7, 2.43], "O18": [6.65, 10.37, 7.87], "O19": [3.98, 9.47, 10.57], "O20": [6.3, 4.5, 7.44], "O21": [0.98, 7.93, 10.6], "O22": [0.72, 5.46, 1.34], "O23": [4.55, 5.43, 10.55], "O24": [4.47, 9.23, 6.11], "O25": [5.47, 8.26, 1.84], "O26": [9.02, 11.32, 9.09], "O27": [6.74, 1.75, 6.03], "O28": [7.2, 5.17, 1.77], "O29": [3.93, 6.95, 5.13], "O30": [5.68, 6.32, 3.46], "O31": [2.52, 0.99, 10.52], "O32": [7.64, -1.32, 10.39], "O33": [5.76, 2.84, 0.75], "O34": [9.82, 8.29, 8.94], "O35": [1.56, 7.88, 5.03], "O36": [2.75, 9.08, 8.3], "O37": [1.91, 10.08, 1.52], "O38": [4.08, 3.5, 6.29], "O39": [7.22, 4.72, 9.86], "O40": [0.88, 5.55, 4.19], "O41": [8.94, 8.22, 0.98], "O42": [7.56, 8.13, 3.37], "O43": [6.88, 9.59, 5.28], "O44": [6.84, 4.45, 4.73], "O45": [9.06, 0.79, 5.12], "O46": [0.67, 7.89, 7.31], "O47": [8.34, 10.53, 2.71], "O48": [5.5, -0.41, 3.36], "O49": [9.83, 6.15, 10.54], "O50": [5.21, 0.97, 9.47], "O51": [3.99, 3.34, 8.91], "O52": [4.86, 1.91, 4.15], "O53": [9.47, 3.35, 9.7], "O54": [9.57, 6.08, 2.7], "O55": [1.84, 5.56, 9.3], "O56": [7.26, 2.23, 8.6], "O57": [9.19, 7.46, 5.36], "O58": [6.47, 7.07, 10.67], "O59": [8.13, 1.59, 0.54], "O60": [2.18, 0.72, 4.27], "O61": [10.13, 5.5, 7.65], "O62": [3.83, 1.21, 1.72], "O63": [4.37, 0.84, 7.04], "O64": [9.39, 4.86, 4.84], "O65": [3.43, 8.74, 3.34], "O66": [2.5, 3.34, 0.59], "O67": [1.54, 2.87, 5.88], "O68": [10.7, 0.94, 7.19], "O69": [9.55, 3.51, 1.63], "O70": [7.68, 6.7, 8.24], "O71": [0.52, 10.59, 9.18], "O72": [4.08, 5.98, 7.49], "Zr73": [10.72, 9.62, 7.65], "Zr74": [2.8, 7.58, 6.77], "Zr75": [7.3, 9.25, 1.59], "Zr76": [3.0, 2.78, 4.47], "Zr77": [8.45, 4.33, 8.25], "Zr78": [0.15, 6.69, 9.0], "Zr79": [5.44, 2.51, 7.7], "Zr80": [7.26, 0.61, 10.04], "Zr81": [8.38, 7.53, 10.12], "Zr82": [1.66, 1.44, 1.62], "Zr83": [7.89, 3.7, 0.48], "Zr84": [10.78, 4.38, 3.03], "Zr85": [10.85, 1.71, 9.5], "Zr86": [5.32, 11.05, 5.41], "Zr87": [4.04, 9.83, 1.67], "Zr88": [5.87, 1.57, 2.38], "Zr89": [5.1, 5.24, 5.52], "Zr90": [5.41, 8.26, 4.19], "Zr91": [10.85, 6.29, 5.84], "Zr92": [1.23, 9.45, 3.61], "Zr93": [1.96, 9.71, 10.28], "Zr94": [7.88, 6.15, 3.91], "Zr95": [2.4, 4.1, 7.58], "Zr96": [9.0, 9.47, 4.52], "Zr97": [2.4, 5.25, 0.23], "Zr98": [5.48, 6.19, 1.32], "Zr99": [2.59, 6.54, 3.58], "Zr100": [8.26, 3.01, 4.91], "Zr101": [0.26, 1.38, 5.06], "Zr102": [9.49, 1.45, 2.2], "Zr103": [7.15, 8.35, 7.05], "Zr104": [4.1, 2.28, 10.67], "Zr105": [10.69, 7.28, 1.55], "Zr106": [8.44, 0.9, 7.16], "Zr107": [4.62, 9.93, 8.41], "Zr108": [5.67, 6.0, 8.92], "Ti109": [3.47, 7.55, 10.47]}}, "gap_in_hse06_ev": 4.98, "gap_in_r2scan_ev": 3.82, "levels": [{"charges": "+4/+3", "above_valence_edge_in_hse06_ev": 2.71, "below_conduction_edge_in_hse06_ev": 2.27, "above_valence_edge_in_r2scan_ev": 2.02}, {"charges": "+3/+2", "above_valence_edge_in_hse06_ev": 3.42, "below_conduction_edge_in_hse06_ev": 1.56, "above_valence_edge_in_r2scan_ev": 2.57}, {"charges": "+2/+1", "above_valence_edge_in_hse06_ev": 3.98, "below_conduction_edge_in_hse06_ev": 1.0, "above_valence_edge_in_r2scan_ev": 3.25}, {"charges": "+1/0", "above_valence_edge_in_hse06_ev": 4.12, "below_conduction_edge_in_hse06_ev": 0.86, "above_valence_edge_in_r2scan_ev": 3.28, "notes_on_hse06": ["Here a carrier lies mainly on the film's atoms beyond the defect's first neighbours at charge 0, in a trap that the film has anyway or that the defect made."]}], "vertical_levels": [{"from_charge": "+4", "to_charge": "+3", "above_valence_edge_in_hse06_ev": 3.87, "below_conduction_edge_in_hse06_ev": 1.11}, {"from_charge": "+3", "to_charge": "+4", "above_valence_edge_in_hse06_ev": 1.51, "below_conduction_edge_in_hse06_ev": 3.47}, {"from_charge": "+2", "to_charge": "+3", "above_valence_edge_in_hse06_ev": 2.6, "below_conduction_edge_in_hse06_ev": 2.38}], "u_by_charge_in_hse06_ev": {"+3": 0.71, "+2": 0.56}, "states_in_hse06": [{"charge": "+4", "unpaired_electrons": 0, "lowest_of_the_charges_tried_at_fermi_levels": "below 2.71 eV", "formation_energy_in_r2scan_ev": -10.75, "correction_included_in_hse06_ev": 2.02, "bonds_of_the_added_Ti": "O at 1.88, O at 1.89, O at 1.92, O at 1.93, O at 2.02, O at 2.15 Å", "unpaired_electrons_tried_in_either_method": [0], "starts": {"HSE06": 1, "r²SCAN": 10}, "largest_force_ev_per_angstrom": 0.027, "relaxed_positions_of_atoms_that_moved_over_0.15_angstrom": {"O1": [5.38, 8.2, 8.7], "O2": [8.77, 9.51, 6.94], "O3": [7.61, 2.12, 3.18], "O4": [1.34, 2.77, 8.58], "O14": [3.4, 5.87, 1.79], "O15": [5.97, 11.1, 1.07], "O16": [10.8, 1.27, 0.63], "O18": [6.59, 10.42, 8.0], "O20": [6.36, 4.44, 7.31], "O22": [0.57, 5.54, 1.31], "O23": [4.31, 6.4, 10.42], "O24": [4.76, 9.19, 6.28], "O25": [5.3, 8.37, 1.51], "O26": [8.9, 11.28, 9.29], "O28": [6.96, 4.33, 1.76], "O30": [5.75, 6.34, 3.29], "O31": [2.27, 0.93, 10.46], "O32": [7.09, -1.49, 10.48], "O33": [4.85, 3.56, 0.78], "O39": [7.2, 4.54, 9.72], "O41": [8.88, 8.36, 0.94], "O48": [5.6, -0.6, 3.33], "O49": [9.53, 5.99, 10.51], "O50": [5.05, 1.12, 9.35], "O51": [4.12, 3.62, 8.9], "O52": [4.92, 1.96, 3.88], "O53": [9.62, 3.28, 9.6], "O54": [9.39, 6.02, 2.61], "O58": [6.61, 6.7, 10.93], "O59": [7.68, 2.08, 0.48], "O62": [3.75, 1.35, 1.53], "O63": [4.41, 0.92, 6.77], "O66": [2.09, 3.36, 0.36], "O68": [10.65, 0.83, 7.31], "O69": [9.76, 3.42, 1.62], "O70": [7.43, 6.87, 8.29], "O71": [0.42, 10.38, 9.19], "O72": [4.23, 6.03, 7.41], "Zr75": [7.21, 9.34, 1.71], "Zr77": [8.51, 4.16, 8.17], "Zr78": [0.03, 6.6, 9.03], "Zr83": [8.41, 4.08, 0.32], "Zr85": [10.98, 1.53, 9.51], "Zr86": [5.47, 11.22, 5.15], "Zr87": [4.03, 10.08, 1.84], "Zr88": [5.99, 2.26, 1.98], "Zr94": [8.0, 6.25, 4.14], "Zr97": [2.19, 5.32, 0.24], "Zr98": [5.4, 5.59, 1.43], "Zr103": [6.9, 8.5, 7.08], "Zr104": [3.75, 2.36, 10.54], "Zr105": [10.62, 7.36, 1.67], "Zr107": [4.46, 10.15, 8.14], "Zr108": [5.73, 5.78, 8.83], "Ti109": [5.2, 8.1, 10.58]}}, {"charge": "+3", "unpaired_electrons": 1, "carriers": "on or beside the defect", "lowest_of_the_charges_tried_at_fermi_levels": "above 2.71 eV and below 3.42 eV", "formation_energy_in_r2scan_ev": -8.73, "correction_included_in_hse06_ev": 1.25, "bonds_of_the_added_Ti": "O at 1.97, O at 1.98, O at 2.00, O at 2.03, O at 2.08, O at 2.16 Å", "atoms_with_most_spin": [{"atom": "Ti109", "spin": 0.71}], "unpaired_electrons_tried_in_either_method": [1], "starts": {"HSE06": 1, "r²SCAN": 16}, "largest_force_ev_per_angstrom": 0.02, "relaxed_positions_of_atoms_that_moved_over_0.15_angstrom": {"O1": [5.32, 8.17, 8.55], "O2": [8.76, 9.53, 6.95], "O3": [7.62, 2.07, 3.21], "O4": [1.28, 2.83, 8.57], "O14": [3.46, 5.95, 1.73], "O15": [6.0, 11.08, 1.06], "O16": [10.8, 1.27, 0.63], "O18": [6.59, 10.47, 7.98], "O23": [4.68, 6.27, 10.42], "O24": [4.74, 9.24, 6.23], "O25": [5.31, 8.5, 1.59], "O26": [8.92, 11.31, 9.27], "O28": [6.99, 4.24, 1.8], "O30": [5.75, 6.3, 3.33], "O31": [2.27, 0.96, 10.44], "O32": [7.15, -1.53, 10.4], "O33": [4.91, 3.5, 0.75], "O34": [9.83, 8.14, 9.02], "O39": [7.35, 4.94, 9.81], "O41": [9.04, 8.4, 0.8], "O49": [9.75, 5.99, 10.62], "O50": [5.08, 1.11, 9.39], "O51": [4.08, 3.58, 8.87], "O52": [4.93, 2.01, 3.92], "O53": [9.59, 3.29, 9.62], "O54": [9.39, 6.0, 2.61], "O58": [6.93, 6.94, 11.57], "O59": [7.74, 2.05, 0.51], "O62": [3.76, 1.35, 1.54], "O63": [4.39, 0.92, 6.85], "O66": [2.13, 3.36, 0.38], "O68": [10.67, 0.82, 7.31], "O69": [9.79, 3.4, 1.65], "O70": [7.47, 6.97, 8.24], "O71": [0.43, 10.38, 9.21], "O72": [4.15, 5.99, 7.32], "Zr73": [10.65, 9.47, 7.66], "Zr77": [8.5, 4.18, 8.19], "Zr81": [8.32, 7.39, 10.12], "Zr83": [8.45, 4.05, 0.35], "Zr85": [10.99, 1.52, 9.5], "Zr86": [5.43, 11.21, 5.21], "Zr87": [4.03, 10.09, 1.82], "Zr88": [5.99, 2.2, 2.01], "Zr94": [8.0, 6.24, 4.15], "Zr97": [2.22, 5.3, 0.26], "Zr98": [5.5, 5.55, 1.42], "Zr103": [6.88, 8.56, 7.05], "Zr104": [3.79, 2.35, 10.54], "Zr107": [4.46, 10.11, 8.21], "Zr108": [5.68, 5.93, 8.65], "Ti109": [5.38, 8.11, 10.62]}}, {"charge": "+2", "unpaired_electrons": 0, "carriers": "on or beside the defect", "lowest_of_the_charges_tried_at_fermi_levels": "above 3.42 eV and below 3.98 eV", "formation_energy_in_r2scan_ev": -6.17, "correction_included_in_hse06_ev": 0.67, "bonds_of_the_added_Ti": "O at 1.97, O at 2.00, O at 2.03, O at 2.06, O at 2.09, O at 2.16 Å", "other_minima": [{"uncorrected_energy_over_this_in_hse06_ev": 0.12, "unpaired_electrons": 2}], "unpaired_electrons_tried_in_either_method": [0, 2], "starts": {"HSE06": 2, "r²SCAN": 20}, "largest_force_ev_per_angstrom": 0.039, "relaxed_positions_of_atoms_that_moved_over_0.15_angstrom": {"O1": [5.34, 8.18, 8.53], "O3": [7.63, 2.07, 3.22], "O4": [1.25, 2.84, 8.57], "O14": [3.46, 5.94, 1.74], "O15": [5.99, 11.08, 1.06], "O16": [10.8, 1.27, 0.63], "O18": [6.6, 10.48, 7.98], "O23": [4.68, 6.25, 10.46], "O24": [4.74, 9.25, 6.21], "O25": [5.33, 8.51, 1.61], "O26": [8.93, 11.31, 9.27], "O28": [7.01, 4.23, 1.8], "O31": [2.28, 0.95, 10.44], "O32": [7.19, -1.54, 10.39], "O33": [4.93, 3.49, 0.76], "O34": [9.81, 8.12, 9.02], "O39": [7.4, 5.05, 9.83], "O41": [9.05, 8.36, 0.78], "O49": [9.76, 5.96, 10.65], "O50": [5.1, 1.11, 9.41], "O51": [4.06, 3.54, 8.88], "O52": [4.93, 2.02, 3.94], "O54": [9.4, 5.98, 2.62], "O58": [6.96, 6.95, 11.69], "O59": [7.77, 2.04, 0.52], "O62": [3.75, 1.35, 1.56], "O63": [4.39, 0.92, 6.88], "O66": [2.14, 3.36, 0.38], "O68": [10.67, 0.81, 7.31], "O69": [9.81, 3.4, 1.65], "O70": [7.54, 6.96, 8.11], "O71": [0.43, 10.37, 9.22], "O72": [4.15, 6.01, 7.32], "Zr73": [10.63, 9.44, 7.68], "Zr75": [7.38, 9.11, 1.59], "Zr77": [8.49, 4.19, 8.18], "Zr81": [8.21, 7.31, 10.08], "Zr83": [8.49, 4.07, 0.36], "Zr85": [10.98, 1.51, 9.49], "Zr86": [5.42, 11.2, 5.23], "Zr87": [4.04, 10.07, 1.8], "Zr88": [6.0, 2.18, 2.01], "Zr94": [7.99, 6.24, 4.16], "Zr97": [2.24, 5.3, 0.26], "Zr98": [5.51, 5.55, 1.44], "Zr103": [6.88, 8.56, 7.04], "Zr104": [3.8, 2.34, 10.55], "Zr107": [4.48, 10.09, 8.25], "Zr108": [5.72, 6.0, 8.68], "Ti109": [5.44, 8.06, 10.62]}}, {"charge": "+1", "unpaired_electrons": 1, "carriers": "on or beside the defect", "lowest_of_the_charges_tried_at_fermi_levels": "above 3.98 eV and below 4.12 eV", "formation_energy_in_r2scan_ev": -2.91, "correction_included_in_hse06_ev": 0.27, "bonds_of_the_added_Ti": "O at 2.06, O at 2.10, O at 2.13, O at 2.13, O at 2.16, O at 2.16 Å", "atoms_with_most_spin": [{"atom": "Ti109", "spin": 0.93}], "other_minima": [{"uncorrected_energy_over_this_in_hse06_ev": 0.21, "unpaired_electrons": 3, "carriers": "some trapped elsewhere in the film"}], "unpaired_electrons_tried_in_either_method": [1, 3], "starts": {"HSE06": 2, "r²SCAN": 19}, "largest_force_ev_per_angstrom": 0.014, "relaxed_positions_of_atoms_that_moved_over_0.15_angstrom": {"O1": [5.36, 8.19, 8.51], "O3": [7.64, 2.08, 3.22], "O4": [1.25, 2.84, 8.56], "O14": [3.47, 5.96, 1.76], "O15": [5.98, 11.08, 1.07], "O16": [10.81, 1.26, 0.61], "O18": [6.61, 10.5, 7.95], "O23": [4.68, 6.12, 10.47], "O24": [4.71, 9.26, 6.22], "O25": [5.36, 8.52, 1.79], "O26": [8.94, 11.32, 9.24], "O28": [7.03, 4.22, 1.78], "O30": [5.76, 6.27, 3.34], "O31": [2.3, 0.95, 10.44], "O32": [7.26, -1.5, 10.38], "O33": [4.95, 3.45, 0.77], "O34": [9.82, 8.11, 9.01], "O39": [7.42, 5.05, 9.83], "O41": [9.07, 8.34, 0.77], "O48": [5.35, -0.44, 3.46], "O49": [9.77, 5.95, 10.64], "O50": [5.13, 1.1, 9.43], "O51": [4.05, 3.52, 8.88], "O52": [4.94, 2.06, 3.95], "O53": [9.58, 3.29, 9.62], "O54": [9.41, 5.97, 2.61], "O58": [6.97, 6.96, 11.72], "O59": [7.8, 2.01, 0.54], "O62": [3.73, 1.34, 1.58], "O63": [4.39, 0.93, 6.9], "O66": [2.17, 3.36, 0.37], "O68": [10.68, 0.81, 7.29], "O69": [9.84, 3.39, 1.63], "O70": [7.56, 6.95, 8.09], "O71": [0.44, 10.38, 9.21], "O72": [4.15, 6.02, 7.31], "Zr73": [10.63, 9.44, 7.68], "Zr75": [7.37, 9.1, 1.56], "Zr81": [8.21, 7.31, 10.07], "Zr83": [8.5, 4.06, 0.36], "Zr85": [10.98, 1.52, 9.48], "Zr86": [5.41, 11.2, 5.27], "Zr87": [4.03, 10.07, 1.82], "Zr88": [6.0, 2.16, 2.04], "Zr94": [7.99, 6.24, 4.15], "Zr98": [5.51, 5.55, 1.41], "Zr103": [6.88, 8.54, 7.03], "Zr104": [3.83, 2.32, 10.56], "Zr107": [4.5, 10.08, 8.27], "Zr108": [5.72, 6.0, 8.69], "Ti109": [5.44, 8.06, 10.66]}}, {"charge": "0", "unpaired_electrons": 0, "carriers": "some trapped elsewhere in the film", "lowest_of_the_charges_tried_at_fermi_levels": "above 4.12 eV", "formation_energy_in_r2scan_ev": 0.37, "bonds_of_the_added_Ti": "O at 1.97, O at 1.97, O at 2.03, O at 2.03, O at 2.10, O at 2.19 Å", "trapped_pairs": [{"what": "a pair of electrons", "mainly_on": [{"atom": "Zr88", "share": 0.25, "from_the_added_atom_angstrom": 5.5, "bonds": "O at 2.14, O at 2.14, O at 2.23, O at 2.31, O at 2.34, O at 2.38, O at 2.50 Å"}, {"atom": "Zr104", "share": 0.2, "from_the_added_atom_angstrom": 5.2, "bonds": "O at 2.09, O at 2.11, O at 2.12, O at 2.14, O at 2.14, O at 2.16 Å"}, {"atom": "Zr80", "share": 0.17, "from_the_added_atom_angstrom": 3.8, "bonds": "O at 2.11, O at 2.12, O at 2.17, O at 2.18, O at 2.19, O at 2.39, O at 2.52 Å"}]}], "other_minima": [{"uncorrected_energy_over_this_in_hse06_ev": 0.48, "unpaired_electrons": 0}, {"uncorrected_energy_over_this_in_hse06_ev": 0.94, "unpaired_electrons": 0, "carriers": "on or beside the defect"}], "unpaired_electrons_tried_in_either_method": [0, 2, 4], "starts": {"HSE06": 3, "r²SCAN": 17}, "largest_force_ev_per_angstrom": 0.02, "relaxed_positions_of_atoms_that_moved_over_0.15_angstrom": {"O1": [5.35, 8.19, 8.5], "O2": [8.76, 9.54, 6.96], "O3": [7.62, 2.09, 3.19], "O4": [1.18, 2.85, 8.54], "O15": [6.08, 10.93, 1.11], "O16": [10.8, 1.24, 0.59], "O23": [4.7, 6.27, 10.43], "O24": [4.7, 9.25, 6.17], "O25": [5.33, 8.43, 1.63], "O26": [8.88, 11.4, 9.25], "O28": [6.84, 4.16, 1.59], "O31": [2.38, 0.88, 10.41], "O32": [7.19, -1.58, 10.36], "O33": [4.4, 3.91, 0.85], "O34": [9.84, 8.09, 9.02], "O39": [7.45, 5.09, 9.78], "O41": [9.08, 8.36, 0.78], "O49": [9.82, 5.96, 10.69], "O50": [5.01, 1.03, 9.27], "O51": [4.06, 3.53, 8.87], "O52": [4.87, 1.99, 3.96], "O54": [9.42, 5.97, 2.64], "O58": [7.0, 6.94, 11.68], "O59": [7.91, 1.96, 0.59], "O62": [3.83, 1.34, 1.57], "O63": [4.37, 0.94, 6.79], "O66": [2.03, 3.15, 0.34], "O68": [10.66, 0.8, 7.3], "O69": [9.8, 3.44, 1.64], "O70": [7.57, 6.97, 8.09], "O71": [0.43, 10.39, 9.21], "O72": [4.16, 6.04, 7.31], "Zr73": [10.64, 9.43, 7.69], "Zr75": [7.38, 9.11, 1.58], "Zr77": [8.48, 4.23, 8.13], "Zr78": [0.16, 6.61, 9.13], "Zr80": [7.01, 0.79, 10.13], "Zr81": [8.24, 7.3, 10.07], "Zr82": [1.55, 1.45, 1.52], "Zr83": [8.47, 4.03, 0.32], "Zr85": [10.91, 1.51, 9.47], "Zr86": [5.42, 11.23, 5.18], "Zr87": [4.07, 10.04, 1.8], "Zr88": [5.95, 2.22, 1.85], "Zr94": [8.02, 6.25, 4.19], "Zr97": [2.47, 5.06, 0.34], "Zr98": [5.44, 5.66, 1.45], "Zr103": [6.91, 8.57, 7.03], "Zr104": [3.96, 2.28, 10.57], "Zr107": [4.47, 10.1, 8.16], "Zr108": [5.73, 6.03, 8.66], "Ti109": [5.48, 8.08, 10.59]}}]}